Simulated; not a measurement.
{"formula": "K2NbCl6", "space_group": "P4/mnc", "property": "relaxed structure and formation energy", "method": {"name": "r²SCAN+rVV10", "program": "dft", "known_error": "On compounds with a large volume per atom in our tests, it missed measured formation enthalpies by 0.06 eV per atom and volumes by 1.7% on average. Its competing phases and elements may have used one too. Put on one zero, their energies agreed within 0.13 meV per atom in nine of ten, but about one magnetic run in fifty ended in another state."}, "notes": ["A learned potential took the relaxation's first steps, and DFT finished it. No distortion of lower symmetry was looked for, except any that an order of spins or orbitals brings, so the crystal may be unstable against one.", "The hull is built from a list of measured and predicted phases of these elements, in the same method. Most of those were relaxed by a learned potential and then loosely by DFT, which in a few left the potential's cell as it was.", "In our tests the cohesive energies of 22 transition metals missed by 0.4 eV per atom on average, and a compound carries its elements' errors in proportion.", "A label such as Cl1 counts that element's sites, in the structure's order.", "The formation energy is relative to bcc K, bcc Nb and Cl₂ molecules.", "Without a U, the gap in r²SCAN+rVV10 of a compound with moments on an open d shell can be several times too narrow.", "r²SCAN+rVV10 can choose the wrong magnetic order, or give one to a crystal that really has none."], "caution": "Some of these results are doubtful; see the notes after them.", "structure": {"cell": {"a": 6.758, "c": 10.37}, "sites": [["K", "4d", 0, 0.5, 0.25], ["Nb", "2a", 0, 0, 0], ["Cl", "4e", 0, 0, 0.2363], ["Cl", "8h", 0.1974, 0.2962, 0]], "relaxed_in": "r²SCAN+rVV10", "before_relaxation": {"source": "a calculated one from the Materials Project", "space_group": "P4/mnc", "cell": {"a": 6.894, "c": 10.481}, "sites": [["K", "4d", 0, 0.5, 0.25], ["Nb", "2a", 0, 0, 0], ["Cl", "4e", 0, 0, 0.2349], ["Cl", "8h", 0.1959, 0.2914, 0]]}}, "values": {"formation_energy_eV_per_atom": -1.969, "energy_above_hull_meV_per_atom": 0, "cohesive_energy_eV_per_atom": 3.8, "band_gap_eV": 0.25, "gap_is_direct": true, "least_direct_gap_eV": 0.25, "density_g_per_cm3": 2.69, "volume_Å3_per_atom": 26.31, "magnetic_order": "ferromagnetic", "kind_of_order_is_decided_in_this_method": false, "net_moment_μB_per_formula_unit": 1.0, "dimensions_of_bonding": 3, "is_polar": false, "nearest_neighbours_Å": {"Nb–Cl": 2.41, "K–Cl": 3.22}, "neighbours": {"K": "12 Cl (4 at 3.22, 4 at 3.38 and 4 at 3.86 Å) [distorted KCl₁₂ cuboctahedron]", "Nb": "6 Cl (4 at 2.41 and 2 at 2.45 Å) [NbCl₆ octahedron]", "Cl1": "1 Nb at 2.45 Å and 4 K at 3.38 Å", "Cl2": "1 Nb at 2.41 Å and 4 K (2 at 3.22 and 2 at 3.86 Å)"}, "lowest_mixture_of_other_formulas": [{"formula": "KNbCl6", "space_group": "C2/c", "share_of_atoms": 0.508, "formation_energy_eV_per_atom": -1.798, "structure_is_by_analogy": true}, {"formula": "KCl", "space_group": "Fm-3m", "share_of_atoms": 0.318, "formation_energy_eV_per_atom": -2.288, "structure_is_from": "the Materials Project"}, {"formula": "Nb3Cl8", "space_group": "P-3m1", "share_of_atoms": 0.175, "formation_energy_eV_per_atom": -1.655, "structure_is_from": "the Materials Project"}], "energy_above_that_mixture_meV_per_atom": -40}, "measured": ["Measured on K2NbCl6 (Fm-3m): formation enthalpy -1594 kJ/mol, or -1.836 eV/atom.", "Measured on K2NbCl6 (Fm-3m): formation enthalpy -1594 kJ/mol."], "notes_on_the_results": {"notes": ["The lowest orders that were compared lie within 1 meV per magnetic atom of each other, so in this method the crystal would order only below about 10 K, if at all, unless other pairs of spins couple more strongly.", "Another structure of this formula, one built by analogy in space group I4/mmm, lies 6 meV per atom above the crystal.", "The relaxed crystal is itself among the listed phases, one from the Materials Project, and the Materials Project or the COD lists a sample in its space group.", "The magnetic order is undecided, since the lowest states are too close to rank with confidence.", "A distortion to a lower symmetry strains the crystal by up to 0.5% and shifts atoms by up to 0.01 Å, which is averaged out in the structure that is given.", "The band gap is direct, at Γ. Both edges of the gap belong to the majority spin."]}, "run_times": {"relaxation_and_ground_state": ["r²SCAN+rVV10 single point, 2 runs (18 atoms, 36 k-points, spin-polarised): 26 s (light settings) and 50 s on 4 vCPUs (AMD EPYC).", "r²SCAN+rVV10 single point, 4 runs (spin-polarised): from 17 s (18 atoms, 64 k-points, light settings) to 36 s (18 atoms, 192 k-points) on 16 vCPUs (AMD EPYC), summing to 1.9 min.", "r²SCAN+rVV10 relaxation (18 atoms, 96 k-points, spin-polarised, 6 steps): 1.9 min on 16 vCPUs (AMD EPYC).", "r²SCAN+rVV10 single point (18 atoms, 64 k-points, light settings): 19 s on 4 vCPUs (AMD EPYC).", "r²SCAN+rVV10 single point, 16 runs (spin-polarised): from 12 s (18 atoms, 36 k-points, light settings) to 2.1 min (36 atoms, 48 k-points) on 16 vCPUs (AMD EPYC), summing to 10 min.", "r²SCAN+rVV10 relaxation, 4 runs (spin-polarised): from 29 s (18 atoms, 90 k-points, 2 steps) to 70 s (36 atoms, 24 k-points, 5 steps) on 16 vCPUs (AMD EPYC), summing to 3.1 min.", "r²SCAN+rVV10 single point with band energies, 2 runs (18 atoms, 90 k-points, spin-polarised): 24 s (bands at 4 k-points) and 37 s (bands at 72 k-points) on 16 vCPUs (AMD EPYC).", "Together these used 5.0 vCPU-hours."]}}